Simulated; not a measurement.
{"formula": "CdSnAsP", "space_group": "I2_12_12_1", "property": "piezoelectric response", "method": {"name": "r²SCAN+rVV10, from the Berry phases and stresses of strained cells, the Born charges and the vibrations at Γ, at 0 K, with the response to a field in r²SCAN", "program": "dft", "known_error": "In our tests of r²SCAN on three crystals like wurtzite, d₃₃ was 2 to 20% from the measured one, and a soft crystal's coefficients, or those whose electrons' and atoms' parts largely cancel, can be much further off."}, "notes": ["The coefficients are the independent ones of one domain, in Voigt's notation, with x along a and y in the plane of a and b. e is for a held strain, and d for a free crystal.", "The values leave out spin–orbit coupling."], "caution": "Some of these results are doubtful; see the notes after them.", "structure": {"cell": {"a": 5.97, "b": 6.038, "c": 11.778}, "sites": [["Cd", "4c", 0, 0.25, 0.1158], ["Sn", "4c", 0, 0.25, 0.6238], ["As", "4a", 0.2478, 0, 0.25], ["P", "4b", 0.25, 0.5122, 0]], "relaxed_in": "r²SCAN+rVV10", "starting_structure": "a calculated one, made by putting other elements into a structure from the Materials Project or the Crystallography Open Database and relaxing it with the learned potential PET-OMat"}, "values": {"largest_longitudinal_e_C_per_m2": 0.06, "largest_longitudinal_d_pC_per_N": 0.8, "largest_shear_d_pC_per_N": 2.1, "size_of_hydrostatic_d_pC_per_N": 0.0, "largest_longitudinal_g_mV_m_per_N": 6.0, "largest_thickness_coupling_k2_percent": 0.0, "largest_shear_thickness_coupling_k2_percent": 0.1, "largest_clamped_film_e31f_C_per_m2": 0.08, "largest_harvesting_figure_GPa": 0.0, "e_C_per_m2": {"e14": -0.08, "e25": -0.08, "e36": 0.0}, "d_pC_per_N": {"d14": -2.0, "d25": -2.1, "d36": 0.0}, "elastic_constants_GPa": {"C11": 84.2, "C12": 50.3, "C13": 50.7, "C22": 89.0, "C23": 51.3, "C33": 85.1, "C44": 39.0, "C55": 38.1, "C66": 37.9}}, "ground_state": {"method": "r²SCAN+rVV10", "program": "dft", "energy_above_hull_meV_per_atom": 4, "magnetic_order": "none"}, "notes_on_the_results": {"notes": ["The longitudinal e is largest in size along (x, y, z) = (0.58, 0.58, 0.58), at −0.06 C/m². Of that, +0.81 comes from the electrons with the atoms held, and −0.87 from the atoms' shifts.", "A plate's most nearly longitudinal thickness vibration has a coupling k² of under 0.1%, however the plate is cut. A shear thickness vibration's k² is up to 0.1%, with the normal along (x, y, z) = (0.71, 0.71, 0.00).", "In a film that its substrate holds in the plane, the transverse coefficient e₃₁,f, which is the charge on its faces for a stretch in the plane, is up to 0.08 C/m² in size, with the film's normal along b. The harvesting figure e₃₁,f²/ε is under 0.1 GPa.", "In size, the largest longitudinal d is 0.8 pC/N, along (x, y, z) = (0.58, 0.58, 0.58). The largest voltage coefficient g of a plate with electrodes on its faces, which is d over the free crystal's permittivity, both along its normal, is 6.0 mV m/N, along (x, y, z) = (0.58, 0.58, 0.57). The largest shear coefficient of any cut is 2.1 pC/N in size, with the field along b, and the shear in the plane normal to the field. The crystal isn't polar, so an equal pressure on all sides gives no polarisation.", "No total e here reaches 0.1 C/m², and two programs' values can differ by 0.02 C/m², so e and the figures that follow from it are rough.", "The remaining notes are on the crystal's structure and ground state.", "In r²SCAN+rVV10, a gap as narrow as this crystal's is often half the real one, or less."]}, "run_times": {"this_property": ["r²SCAN+rVV10 finite-difference Γ-point phonons with their ground state (8 atoms, 200 k-points): 4.7 min on 16 vCPUs (AMD EPYC).", "r²SCAN DFPT permittivity and Born charges with their ground state, 2 runs (8 atoms): 30 min (200 k-points, 8,400-point k-mesh for the field's response in a reduced basis) and 71 min (720 k-points, 5,376-point k-mesh for the field's response in a reduced basis) on 32 vCPUs.", "r²SCAN+rVV10 single point with Berry-phase polarisation, 7 runs (8 atoms, 8×8×8 k-mesh): 43 to 86 s each on 16 vCPUs, summing to 6.9 min.", "Together these used 57 vCPU-hours."]}}